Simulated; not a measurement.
{"formula": "AgAu5", "space_group": "Cm", "property": "Bader charges", "method": {"name": "r²SCAN, with Bader's analysis of the density", "program": "our DFT code", "known_error": "In our tests on over 100 crystals, our DFT code's and VASP's mean charges of an element differed by 0.01 e in the median, and by about 0.3 e at most, in perchlorates, where our DFT code's match a calculation with all the electrons."}, "notes": ["A Bader charge is not an oxidation state: in a salt it's usually smaller, and in an alloy it also counts how the atoms share the space.", "Our own script averages the atoms' charges, and gives any maximum of the density on a bond between two like atoms of a non-metal or metalloid to those atoms.", "Electrons between the atoms, as in an electride, count as an atom's unless the density has a maximum there.", "The values leave out spin–orbit coupling."], "structure": {"cell": {"a": 10.939, "b": 2.847, "c": 7.028, "beta": 106.04}, "sites": [["Ag", "2a", 0, 0, 0], ["Au", "2a", 0.057, 0, 0.6187], ["Au", "2a", 0.3329, 0, 0.6687], ["Au", "2a", 0.3916, 0, 0.2825], ["Au", "2a", 0.6645, 0, 0.3313], ["Au", "2a", 0.7251, 0, 0.9513]], "relaxed_in": "r²SCAN", "starting_structure": "a calculated one from the Alexandria database"}, "values": {"mean_charges_e": {"Ag": 0.27, "Au": -0.05}, "mean_basin_volumes_Å3": {"Ag": 15.5, "Au": 17.9}}, "ground_state": {"method": "r²SCAN", "program": "our DFT code", "energy_above_hull_meV_per_atom": 15, "magnetic_order": "none"}, "run_times": {"this_property": ["Our DFT code, r²SCAN single point with Bader charges (6 atoms, 972 k-points): 64 s on 4 vCPUs (AMD EPYC)."]}}